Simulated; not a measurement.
{"formula": "BeGeN2", "space_group": "I-42d", "property": "large polarons", "method": {"name": "r²SCAN, by Fröhlich's model and Feynman's solution of it, from the band masses, the Born charges and the vibrations at Γ", "program": "dft", "known_error": "In our tests on six simple semiconductors and halides, the electrons' coupling lay within 20% of the value that follows from measurements in five (listed by Devreese, arXiv:cond-mat/0004497) and was half of it in CuCl (whose measured phonon we took from memory), and holes, edges of d or f bands and compounds of Pb, Bi or Po weren't tested."}, "notes": ["Masses are in electron masses, at the polar phonons' energy from each band edge, and α is the Fröhlich coupling. The model leaves out short-range forces, which can trap a carrier whatever its α.", "Here k is in the reciprocal vectors of the cell that is given.", "The remaining notes are on the crystal's structure and ground state.", "The gap in r²SCAN is typically 20 to 30% too narrow, by our tests."], "values": {"electron_frohlich_coupling": 0.661, "electron_polaron_binding_meV": 71, "electron_polaron_mass_m_e": 0.44, "hole_frohlich_coupling": 1.18, "hole_polaron_binding_meV": 128, "hole_polaron_mass_m_e": null, "mean_longitudinal_polar_phonon_meV": 107}, "structure": {"cell": {"a": 4.177, "c": 8.429}, "sites": [["Be", "4a", 0, 0, 0], ["Ge", "4b", 0, 0, 0.5], ["N", "8d", 0.2321, 0.25, 0.125]], "relaxed_in": "r²SCAN", "starting_structure": "a calculated one from the Alexandria database"}, "ground_state": {"method": "r²SCAN", "program": "dft", "energy_above_hull_meV_per_atom": 0, "magnetic_order": "none"}, "notes_on_the_results": {"notes": ["ε∞ is 4.93 and ε₀ is 9.12, and 1/ε∞ − 1/ε₀, as a mean over directions, is 0.0933. The longitudinal polar modes that screen most lie between 89 and 114 meV.", "Electrons, at the zone-boundary point k = (0, 0, 1): the conductivity mass is 0.39, and α uses ⟨√m⟩² = 0.39, over 2 bands. Summed over the polar modes, α is 0.66, and with a mean phonon of 107 meV the length √(ħ/2mω) is 9.6 Å. The polaron is bound by 71.1 meV, and its mass is 0.44. Another valley at Γ, 0.06 eV further from the gap, is left out.", "Holes, at Γ: the conductivity mass is 1.0, and α uses ⟨√m⟩² = 1.2, over 2 bands. Summed over the polar modes, α is 1.18, and with a mean phonon of 107 meV the length √(ħ/2mω) is 5.4 Å. That is only a few atomic spacings, so the model's values are rough. The polaron is bound by 128 meV, and its mass is 1.3. By direction and band, the masses run from about 0.30 to 6.7 or more, so one mass stands for them only roughly. The band is no ellipsoid, and by a rough estimate its warping could change the polaron's mass by a tenth to a fifth. By another interpolation of the bands, summed over the whole zone with any other valleys, the conductivity mass is about 0.90 instead, so the polaron's mass counts as no value.", "Each band within 0.12 eV of an edge is calculated out to 0.4 Å⁻¹ from it, and interpolated smoothly between the calculated directions. The conductivity mass is from the carriers' mean squared speed in those bands, by Boltzmann's weights. Their kT is set to two fifths of the phonons' energy, so that a parabolic band's current would be carried at that energy.", "For the coupling and the range of masses, a band is taken as a parabola in each direction, which understates α and the polaron's mass where it flattens further out. Where it doesn't reach the phonons' energy, the parabola is fitted where it comes nearest to that, and is rough. In the coupling, a split-off band counts by its Boltzmann factor at 300 K, or is left out if it's over 0.04 eV away and flat in some direction. A polaron's mass is the conductivity mass times the factor that Feynman's whole solution gives for the ellipsoid that best fits its band."]}, "run_times": {"this_property": ["r²SCAN DFPT Γ-point phonons, permittivity and Born charges with their ground state (8 atoms, 128 k-points, further k-points of its own for the field's response): 21 s on 4 vCPUs (AMD EPYC).", "r²SCAN single point with band energies, 4 runs (8 atoms, 128 k-points): from 4 s to 8 s (both of those: bands at 49 k-points) on 4 vCPUs (AMD EPYC), summing to 20 s.", "Together these used 2.7 vCPU-minutes."]}}